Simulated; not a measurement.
{"material": "amorphous SiO₂/largely crystalline HfO₂ with an oxide layer of 75% Y and 25% P", "family": "dipole layers between amorphous silica and largely crystalline hafnia", "design": {"dopant": "P", "codopant": "Y", "share": 75}, "added_cations_1e14_per_cm2": {"P": 1.81, "Y": 5.44}, "method": "Learned potentials made this structure. NEP89 quenched the two films, and PET-MAD relaxed them, and then, with every mass set to 25 u, melted the middle of the stack at 5000 K, held it at 3200 K for 4.5 ps, cooled it to 1400 K in 9 ps and then to 100 K, and relaxed it. r²SCAN at 500 eV (PAW, Γ point, dipole correction) then relaxed it for up to 12 steps, towards 0.12 eV/Å. Atoms tagged 0 stayed where the potentials put them, and those tagged 2 moved as one body. The undoped stacks' and crystalline oxides' values were calculated beforehand in the DFT code, with the same PAW files. A threshold shift is the vacuum step of a blank, which is the same stack with a layer of HfO₂, less this stack's. In trials with P alone, no chain of bonds joined the silica to the hafnia in 3 of 16 cells. The shift of such a cell is that of two separate faces with the oxide between them, and not of a bonded gate stack.", "check_against_measurements": "This method missed its check: for six elements, differences between mean shifts were 0.32 V off, where 0.25 was allowed and predicting no change gives 0.44. That supports a large change's direction, and not its size. The other quantities are unchecked. No measured shift was compared for P. Measured with Y alone, in other stacks: −0.14 V for 0.1 nm of its oxide, and −0.22 V for 0.7 nm (Zheng et al., IEEE Transactions on Electron Devices, 2022).", "limits": "There is no silicon channel, gate metal or fixed charge, and the layer was put at the interface by hand. The potentials have no explicit long-range electrostatics. PET-MAD's energies favour large dipoles more than r²SCAN's do, so it probably exaggerates differences between layers. The slab's free faces can set its gap. The melt's height is fixed by an assumed volume for each oxide, which the added thickness mostly repeats.", "note": "This is one small glass. Its step scatters from glass to glass by 0.6 to 1.2 V, depending on the layer, so only the mean of many is a prediction. A state's shares are as the DFT code divides it among the atoms, and another division would give other shares.", "zero_of_the_shifts": "The blank only adds HfO₂ to HfO₂, which should shift nothing, yet its vacuum step lies 0.26 ± 0.05 V from that of the stack with no layer, for an unknown cause. So the zero of these shifts is unsure by about that much, and those from the blank were mostly more negative than the measured ones.", "threshold_shift_of_all_cells_V": {"mean": -0.339, "standard_error": 0.076, "cells": 128, "mean_from_the_stack_with_no_layer": -0.074}, "r2SCAN": {"vacuum_step_hafnia_less_silica_eV": -2.775, "slab_gap_eV": 3.588, "highest_filled_state_shares": {"Si": 0.03, "O": 0.95, "Hf": 0.0, "Y": 0.02, "P": 0.0}, "lowest_empty_state_shares": {"Si": 0.0, "O": 0.41, "Hf": 0.59, "Y": 0.0, "P": 0.0}, "threshold_shift_V": 0.992, "largest_force_left_eV_per_angstrom": 0.072, "dopants": {"P": {"effective_coordination_number": 3.9, "oxygen_bond_angstrom": 1.537, "share_of_its_oxygens_on_Si": 0.12, "share_of_its_oxygens_on_Hf": 0.5}, "Y": {"effective_coordination_number": 4.86, "oxygen_bond_angstrom": 2.235, "share_of_its_oxygens_on_Si": 0.5, "share_of_its_oxygens_on_Hf": 0.5}}, "Si_O_Si_bridges": 40, "oxygens_on_one_Si": 16, "O_O_bonds": 0}, "structure_from_the_learned_potentials": {"cell_angstrom": [10.5, 10.5, 30.0], "elements": "Si Si Si O O Si O Si O O O O O Si O Si O Si O O O Si O O Si O O O O O Si Si Si O Si Si O Si O O O O Si O Si O O O O O Si Si O O O Si Si O O O Si O O Si O O O O O O O O O O Hf O Hf Hf Hf O O Hf O O O O O O Hf Hf O Hf Hf O O Hf Hf O O Hf Hf Hf O O O Hf O Hf O Hf Hf O O O O O Hf O O Hf O O O O O O O O O O Hf O O O O O Hf O O Hf O O O Hf O O O O Y Y O Y P O P O O Y O O Y O O Y O O", "tags": "0111111110000101010111011111001000110011111001111100000000010000100101112111222211211221122121221212212121112212111211221111212112112221212222211111111111111111111111", "positions_angstrom": [[6.223, 4.49, 6.758], [6.566, 4.662, 9.737], [8.303, 2.634, 10.825], [0.613, 7.857, 17.881], [0.144, 0.127, 13.701], [1.527, 5.565, 11.044], [1.105, 4.699, 9.722], [1.323, 9.863, 12.986], [0.417, 5.925, 12.156], [4.187, 0.811, 6.107], [7.568, 8.087, 6.209], [6.368, 3.982, 8.286], [7.666, 4.291, 6.01], [3.982, 2.488, 15.089], [9.73, 7.758, 7.69], [3.782, 10.287, 11.638], [4.166, 2.169, 8.301], [6.499, 9.246, 12.144], [9.373, 4.705, 7.944], [8.488, 2.081, 12.304], [5.266, 8.002, 15.185], [5.466, 6.339, 15.064], [4.89, 8.663, 6.562], [2.561, 0.345, 12.527], [10.266, 8.897, 16.838], [7.68, 5.9, 9.86], [6.401, 7.825, 11.369], [6.942, 10.29, 11.013], [3.679, 10.112, 8.4], [10.27, 10.38, 7.417], [7.46, 0.126, 9.521], [9.988, 9.17, 8.431], [6.169, 7.696, 7.018], [6.127, 0.39, 8.582], [6.442, 6.973, 9.999], [3.379, 4.917, 13.389], [9.416, 6.224, 5.66], [9.2, 7.764, 6.155], [9.528, 3.503, 10.254], [2.856, 4.966, 11.836], [4.765, 5.769, 13.693], [0.781, 9.017, 11.678], [1.708, 8.524, 10.407], [8.571, 9.499, 9.108], [10.389, 3.931, 8.957], [5.331, 5.741, 10.019], [8.237, 1.509, 9.646], [6.904, 3.497, 10.783], [1.945, 6.961, 10.314], [9.932, 8.207, 15.429], [9.216, 4.729, 6.314], [3.746, 9.859, 6.78], [6.428, 7.874, 8.641], [5.076, 3.48, 6.152], [2.205, 9.547, 6.24], [0.645, 10.102, 6.084], [0.906, 2.618, 6.415], [0.977, 9.071, 9.051], [0.717, 1.18, 5.612], [3.687, 3.348, 13.767], [3.995, 2.358, 6.681], [5.842, 6.102, 6.719], [2.51, 2.918, 6.289], [4.596, 0.791, 9.063], [4.378, 0.916, 10.647], [0.59, 2.769, 8.035], [10.373, 3.712, 5.738], [3.198, 9.098, 10.724], [10.183, 8.895, 5.389], [3.47, 3.188, 16.497], [4.973, 9.725, 12.633], [3.068, 1.108, 15.171], [9.764, 4.561, 22.789], [4.814, 10.419, 17.134], [9.766, 7.039, 20.546], [2.254, 5.496, 14.367], [1.016, 0.426, 23.082], [6.264, 8.335, 24.179], [2.76, 3.088, 24.181], [6.264, 9.809, 22.789], [5.96, 5.769, 18.873], [9.729, 1.925, 20.534], [6.264, 1.836, 22.596], [1.116, 0.702, 20.972], [4.395, 6.054, 20.959], [4.512, 1.792, 24.554], [1.014, 1.797, 24.554], [4.486, 0.72, 20.782], [6.261, 2.129, 20.495], [9.764, 3.09, 24.181], [2.766, 9.811, 22.795], [1.011, 4.725, 19.112], [6.261, 3.087, 24.181], [9.721, 5.7, 19.037], [1.014, 7.045, 24.555], [9.767, 8.339, 24.183], [4.702, 9.896, 19.175], [2.764, 1.839, 22.596], [6.303, 8.648, 18.963], [4.514, 0.425, 23.081], [4.512, 5.673, 23.074], [8.004, 9.871, 19.254], [6.267, 7.085, 22.592], [4.656, 3.229, 20.531], [8.01, 1.792, 24.552], [1.187, 10.037, 19.292], [8.287, 2.147, 17.44], [2.851, 2.293, 20.433], [8.015, 7.042, 24.548], [1.013, 5.678, 23.078], [6.144, 7.081, 20.43], [1.01, 4.239, 24.607], [9.8, 0.429, 19.182], [2.487, 1.113, 18.793], [2.622, 7.691, 16.422], [4.513, 4.233, 24.602], [4.507, 4.491, 17.942], [1.12, 5.877, 20.881], [9.77, 1.841, 22.597], [2.765, 8.337, 24.181], [7.495, 0.179, 15.762], [8.81, 8.997, 17.564], [0.881, 8.42, 20.51], [7.991, 0.664, 20.995], [8.012, 4.234, 24.603], [7.916, 5.952, 20.929], [9.766, 9.811, 22.794], [4.604, 8.506, 20.757], [2.561, 6.444, 18.709], [6.263, 4.558, 22.789], [2.873, 7.454, 20.556], [0.067, 3.088, 17.907], [4.516, 7.04, 24.548], [2.763, 7.088, 22.594], [9.775, 7.091, 22.595], [8.848, 4.384, 16.595], [8.013, 5.673, 23.076], [2.908, 8.99, 19.023], [2.761, 4.561, 22.792], [8.014, 0.423, 23.081], [4.516, 9.482, 24.606], [8.013, 9.483, 24.607], [1.016, 9.487, 24.611], [6.333, 1.327, 16.851], [5.964, 3.177, 18.036], [1.181, 5.59, 16.998], [10.06, 2.267, 15.626], [7.079, 6.326, 15.13], [3.662, 9.39, 15.338], [7.787, 4.648, 18.607], [6.438, 0.747, 18.963], [0.756, 6.838, 14.016], [1.808, 6.908, 17.396], [2.8, 3.806, 18.924], [9.4, 2.996, 16.805], [0.841, 3.194, 20.46], [7.528, 9.328, 13.381], [1.687, 1.804, 16.756], [5.55, 2.139, 15.234], [2.01, 8.73, 13.953], [8.741, 0.893, 13.976], [8.353, 8.432, 20.49], [0.76, 10.188, 17.058], [7.534, 8.406, 15.427], [4.799, 5.578, 16.35], [8.078, 3.111, 20.178]]}, "structure_after_r2SCAN": {"cell_angstrom": [10.5, 10.5, 30.0], "elements": "Si Si Si O O Si O Si O O O O O Si O Si O Si O O O Si O O Si O O O O O Si Si Si O Si Si O Si O O O O Si O Si O O O O O Si Si O O O Si Si O O O Si O O Si O O O O O O O O O O Hf O Hf Hf Hf O O Hf O O O O O O Hf Hf O Hf Hf O O Hf Hf O O Hf Hf Hf O O O Hf O Hf O Hf Hf O O O O O Hf O O Hf O O O O O O O O O O Hf O O O O O Hf O O Hf O O O Hf O O O O Y Y O Y P O P O O Y O O Y O O Y O O", "tags": "0111111110000101010111011111001000110011111001111100000000010000100101112111222211211221122121221212212121112212111211221111212112112221212222211111111111111111111111", "positions_angstrom": [[6.223, 4.49, 6.758], [6.551, 4.646, 9.738], [8.313, 2.631, 10.826], [0.285, 7.502, 17.723], [0.006, 0.084, 13.629], [1.514, 5.544, 10.94], [1.126, 4.73, 9.603], [1.211, 9.851, 12.921], [0.328, 5.895, 11.966], [4.187, 0.811, 6.107], [7.568, 8.087, 6.209], [6.368, 3.982, 8.286], [7.666, 4.291, 6.01], [3.65, 2.272, 15.017], [9.73, 7.758, 7.69], [3.714, 10.306, 11.619], [4.166, 2.169, 8.301], [6.39, 9.206, 12.084], [9.373, 4.705, 7.944], [8.466, 2.049, 12.302], [5.004, 7.743, 15.108], [5.24, 6.083, 15.034], [4.89, 8.663, 6.562], [2.45, 0.333, 12.472], [9.979, 8.59, 16.715], [7.643, 5.896, 9.884], [6.259, 7.789, 11.336], [6.93, 10.261, 11.008], [3.679, 10.112, 8.4], [10.27, 10.38, 7.417], [7.459, 0.121, 9.515], [9.988, 9.17, 8.431], [6.169, 7.696, 7.018], [6.127, 0.39, 8.582], [6.381, 6.944, 9.97], [3.18, 4.749, 13.322], [9.416, 6.224, 5.66], [9.2, 7.764, 6.155], [9.562, 3.492, 10.277], [2.759, 4.84, 11.753], [4.62, 5.476, 13.652], [0.721, 8.959, 11.629], [1.702, 8.501, 10.381], [8.571, 9.499, 9.108], [10.389, 3.931, 8.957], [5.292, 5.7, 9.988], [8.239, 1.501, 9.66], [6.914, 3.489, 10.785], [2.016, 6.952, 10.307], [9.666, 8.002, 15.264], [9.216, 4.729, 6.314], [3.746, 9.859, 6.78], [6.428, 7.874, 8.641], [5.076, 3.48, 6.152], [2.205, 9.547, 6.24], [0.645, 10.102, 6.084], [0.906, 2.618, 6.415], [0.977, 9.071, 9.051], [0.717, 1.18, 5.612], [3.33, 3.16, 13.726], [3.995, 2.358, 6.681], [5.842, 6.102, 6.719], [2.51, 2.918, 6.289], [4.596, 0.791, 9.063], [4.349, 0.927, 10.648], [0.59, 2.769, 8.035], [10.373, 3.712, 5.738], [3.168, 9.104, 10.714], [10.183, 8.895, 5.389], [3.121, 2.949, 16.432], [4.899, 9.731, 12.609], [2.771, 0.869, 15.108], [9.405, 4.264, 22.648], [4.478, 10.179, 17.053], [9.426, 6.758, 20.409], [2.059, 5.445, 14.229], [0.656, 0.129, 22.941], [5.905, 8.037, 24.038], [2.401, 2.79, 24.04], [5.905, 9.511, 22.649], [5.621, 5.496, 18.765], [9.37, 1.644, 20.39], [5.904, 1.538, 22.456], [0.759, 0.406, 20.845], [4.037, 5.763, 20.818], [4.153, 1.494, 24.413], [0.654, 1.499, 24.413], [4.131, 0.426, 20.658], [5.897, 1.865, 20.346], [9.404, 2.792, 24.041], [2.406, 9.514, 22.655], [0.674, 4.424, 19.015], [5.901, 2.789, 24.04], [9.391, 5.409, 18.924], [0.655, 6.747, 24.414], [9.408, 8.041, 24.042], [4.364, 9.611, 19.069], [2.405, 1.541, 22.455], [5.964, 8.36, 18.836], [4.154, 0.127, 22.94], [4.152, 5.375, 22.934], [7.67, 9.584, 19.105], [5.908, 6.787, 22.451], [4.281, 2.931, 20.516], [7.65, 1.494, 24.412], [0.85, 9.756, 19.164], [7.92, 1.938, 17.393], [2.489, 2.0, 20.329], [7.655, 6.744, 24.407], [0.654, 5.38, 22.938], [5.798, 6.803, 20.292], [0.65, 3.941, 24.467], [9.46, 0.144, 19.042], [2.135, 0.83, 18.672], [2.28, 7.378, 16.279], [4.153, 3.935, 24.462], [4.148, 4.228, 17.859], [0.776, 5.597, 20.758], [9.41, 1.543, 22.457], [2.405, 8.039, 24.04], [7.19, -0.037, 15.718], [8.519, 8.681, 17.436], [0.532, 8.129, 20.365], [7.646, 0.368, 20.854], [7.653, 3.936, 24.463], [7.566, 5.667, 20.788], [9.407, 9.514, 22.654], [4.258, 8.215, 20.638], [2.258, 6.148, 18.569], [5.904, 4.261, 22.648], [2.526, 7.167, 20.417], [-0.288, 2.784, 17.877], [4.156, 6.742, 24.407], [2.403, 6.79, 22.454], [9.415, 6.793, 22.454], [8.548, 4.127, 16.52], [7.653, 5.376, 22.936], [2.57, 8.704, 18.903], [2.401, 4.263, 22.652], [7.654, 0.125, 22.94], [4.157, 9.184, 24.465], [7.653, 9.186, 24.466], [0.657, 9.189, 24.47], [5.998, 1.085, 16.764], [5.586, 2.884, 18.063], [0.89, 5.229, 16.886], [9.738, 1.991, 15.6], [6.844, 6.099, 15.172], [3.414, 9.127, 15.335], [7.448, 4.377, 18.517], [6.1, 0.446, 18.851], [0.58, 6.8, 13.807], [1.492, 6.566, 17.246], [2.465, 3.519, 18.859], [9.065, 2.739, 16.756], [0.493, 2.908, 20.379], [7.404, 9.193, 13.338], [1.343, 1.511, 16.64], [5.222, 1.95, 15.179], [1.836, 8.688, 13.894], [8.541, 0.719, 13.876], [8.025, 8.153, 20.341], [0.46, 9.878, 16.965], [7.281, 8.191, 15.321], [4.513, 5.318, 16.283], [7.726, 2.838, 20.102]]}, "run_times": ["melt and quench of 2 cells with the learned potential PET-MAD, 64 runs (166 atoms): 2,109 to 5,119 s each on 4 vCPUs (AMD EPYC, Intel Xeon).", "r²SCAN relaxation, 128 runs (166 atoms): 110 to 1,414 s each on 16 vCPUs (AMD EPYC, Intel Xeon).", "HSE06 single point, 4 runs (166 atoms): 738 to 1,141 s each on 16 vCPUs (Intel Xeon)."]}